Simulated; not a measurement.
{"formula": "RuIrO4", "space_group": "I4_1md", "property": "electric field gradients and quadrupole couplings", "method": {"name": "r²SCAN", "program": "dft", "known_error": "These runs use the DFT code's usual PAW data, as the ground state did."}, "notes": ["The gradients are for atoms at rest. Vzz is the tensor's principal value of largest size. A coupling is the size of eQVzz/h, for the isotope's tabulated quadrupole moment Q (Stone, IAEA, INDC(NDS)-0833, 2021). A site's number counts its element's sites in the structure's order.", "Spin–orbit coupling is left out, which can move the gradients at and beside Ir. In our tests it moved some heavy elements' by next to nothing, and Bi's in Bi₂Se₃ by over half.", "The gradients are those of the magnetic state, whose order, uneven filling of the orbitals or slight distortion can give a site a gradient or an asymmetry that the structure's symmetry forbids. Where it makes a site's atoms differ, the largest is given. An NQR line leaves out the hyperfine field of that order, which would split it.", "The gradient at Ru depends on how its open d shell is filled, which spin–orbit coupling, left out here, can change. In our tests on four salts of Fe with nearly degenerate d orbitals, the splittings were mostly 1.6 to 3 times too large.", "The remaining notes are on the crystal's structure and ground state.", "Without a U, r²SCAN can turn an insulating oxide or halide with moments into a metal.", "The magnetic orders were compared without spin–orbit coupling, which is strong on Ru, and can change which is lowest.", "r²SCAN can give a metal moments that are too large, or that the real one lacks, and can choose the wrong order."], "caution": "Some of these results are doubtful; see the notes after them.", "structure": {"cell": {"a": 6.344, "c": 6.286}, "sites": [["Ru", "4a", 0, 0, 0], ["Ir", "4a", 0, 0, 0.4986], ["O", "8b", 0, 0.1926, 0.7502], ["O", "8b", 0, 0.1926, 0.2484]], "relaxed_in": "r²SCAN", "starting_structure": "a calculated one from the Open Quantum Materials Database"}, "values": {"sites": {"Ru": {"Vzz_1e21_V_per_m2": 11.8, "asymmetry": 0.61, "isotope": "101Ru", "quadrupole_coupling_size_MHz": 132, "highest_NQR_line_MHz": 37.2}, "Ir": {"Vzz_1e21_V_per_m2": -19.3, "asymmetry": 0.67, "Vzz_axis": "along c", "isotope": "191Ir", "quadrupole_coupling_size_MHz": 381, "highest_NQR_line_MHz": 204}, "O1": {"Vzz_1e21_V_per_m2": -6.26, "asymmetry": 0.65, "isotope": "17O", "quadrupole_coupling_size_MHz": 3.87, "highest_NQR_line_MHz": 1.09}, "O2": {"Vzz_1e21_V_per_m2": -5.72, "asymmetry": 0.49, "isotope": "17O", "quadrupole_coupling_size_MHz": 3.54, "highest_NQR_line_MHz": 1.02}}}, "ground_state": {"method": "r²SCAN", "program": "dft", "energy_above_hull_meV_per_atom": 0, "magnetic_order": "antiferromagnetic"}, "notes_on_the_results": {"notes": ["By Löwdin's projections in the DFT code, Ir's d orbitals hold 7.00 electrons, and dxy + dx²−y² − (dxz + dyz)/2 − dz² is −0.08, with z along the axis of Vzz. These counts move charge from anions to cations, so they compare only between sites with like neighbours, and to about 0.03 electron. A positive imbalance makes Vzz more positive, but uneven p orbitals, which aren't counted, often outweigh it.", "The gradient at Ir is less sure than the known error says.", "At Ru, O1 and O2, a coarser mesh of k-points may change the gradient by up to a quarter, or by 0.04 × 10²¹ V/m² where it is small.", "The remaining notes are on the crystal's structure and ground state.", "Spin–orbit coupling takes the ground state's density of states at the Fermi level from 0.23 to 0.28 per eV per atom."]}, "run_times": {"this_property": ["r²SCAN single point with electric field gradients (12 atoms, 1,372 k-points, spin-polarised): 3.0 min on 4 vCPUs (Intel Xeon).", "r²SCAN single point with electric field gradients on a coarser k-mesh as a check (12 atoms, 9×9×9 k-mesh, spin-polarised): 3.4 min on 4 vCPUs (Intel Xeon).", "r²SCAN single point (12 atoms, 9×9×9 k-mesh, spin-polarised): 68 s on 16 vCPUs (AMD EPYC).", "Together these used 44 vCPU-minutes."]}}